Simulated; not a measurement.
{"material": "amorphous Hf₈₁Zr₁₉ oxynitride with 48% N", "family": "amorphous high-κ oxides", "design": {"base": "Hf", "second": "Zr", "second_percent": 19, "third": null, "third_percent": 0, "fourth": null, "fourth_percent": 0, "nitrogen": 48}, "nominal_atomic_percent": {"Hf": 31.0, "N": 29.63, "O": 32.1, "Zr": 7.27}, "method": "One cell of this glass, which learned potentials quenched from the melt and DFT then relaxed. One cell's values scatter about the glass's. Springs kept the hot anions from pairing. So fast a quench leaves more disorder than a real glass has, and the composition may really crystallise or unmix. VASP then calculated the cells in r²SCAN+rVV10 at one k-point, without spin. A cell counts as relaxed if no force is over 0.15 eV/Å. A learned potential proposes how the ions follow a strain or a field, and directions in which it slides are pinned. That can leave one cell's modulus a fifth too high. The moduli are Voigt's averages, an upper bound. Neighbours are counted within 1.32 times the cation's usual distance to its three nearest anions, and their means are over the cations. The mean bond length averages each kind of bond's median. The formation energy is from the elements' crystals and molecules, whose runs had their own cutoff and k-meshes, with no correction. The electrons' responses are plain r²SCAN's. The spectrum is of independent electrons on a finer mesh, with the empty bands raised by HSE06's shift. Tauc's line is fitted where α is 30,000 to 200,000 per cm, and no gap is given where it ends well below the cells' lowest transitions. The index is at 633 nm, from ε∞ in a finite field, with that spectrum's dispersion.", "check_against_measurements": {"summary": "Against measurements on dense films and bulk glasses of oxides and oxynitrides, this method's mean error, and its root-mean-square error in a change, were: density 1% low and 5% (45 cases); Young's modulus 18% low and 21% (29 cases); index 1% high and 3% (34 cases); dielectric constant κ 3% low and 37% (76 cases); Tauc gap 13% low and 23% (31 cases, and 1 with no value). Over amorphous materials of all sorts, they were 1% high and 2% for 50 bond lengths, and 1% high and 13% for 53 coordination numbers. No formation energy or thermal conductivity was compared.", "properties": {"density": {"bar": "met", "least_change_taken_as_resolved": "12%"}, "Young's modulus": {"bar": "missed, with an error in a change of 21% (23% among films), against a bar of 11% and 64% for predicting no change", "least_change_taken_as_resolved": "26%"}, "refractive index": {"bar": "missed, with an error in a change of 4.1% among films, against a bar of 3.5% and 19% for predicting no change", "least_change_taken_as_resolved": "7%"}, "dielectric constant κ": {"bar": "missed, with an error in a change of 37% (45% among films), against a bar of 15% and 90% for predicting no change", "least_change_taken_as_resolved": "57%"}, "Tauc gap": {"bar": "missed, with an error in a change of 23%, against a bar of 9% and 39% for predicting no change", "least_change_taken_as_resolved": "26%"}, "mean bond length": {"bar": "missed, with an error in a change of 2.7% among films, against a bar of 2% and 22% for predicting no change", "least_change_taken_as_resolved": "4%"}, "mean coordination number": {"bar": "missed, with an error in a change of 13% (15% among films), against a bar of 10% and 69% for predicting no change", "least_change_taken_as_resolved": "17%"}}}, "atoms_in_the_cell": {"Hf": 32, "N": 30, "O": 33, "Zr": 7}, "density_g_per_cm3": 9.31, "youngs_modulus_gpa": 134.27, "mean_coordination": 5.949, "mean_bond_length_angstrom": 2.131, "formation_energy_ev_per_atom": -2.716, "static_dielectric_constant": 28.731, "refractive_index": 2.504, "tauc_gap_ev": 3.267, "bulk_modulus_gpa": 143.883, "shear_modulus_gpa": 49.934, "electronic_dielectric_constant": 5.871, "hse06_gap_between_levels_at_gamma_ev": 3.154, "failures": [], "structure_from_the_learned_potential": {"cubic_cell_side_angstrom": 10.914, "positions_angstrom": {"Hf": [[6.445, 1.001, 0.28], [9.76, 10.262, 8.41], [9.829, 6.841, 1.731], [7.536, 7.129, 4.4], [6.331, 6.943, 7.358], [1.053, 8.212, 0.266], [1.571, 6.257, 5.495], [0.615, 2.016, 8.032], [4.564, 2.92, 1.88], [2.023, 8.829, 3.256], [9.828, 9.863, 3.492], [7.161, 2.097, 3.826], [4.096, 9.02, 0.324], [3.596, 4.537, 7.232], [6.175, 2.295, 7.032], [9.157, 4.529, 6.544], [4.661, 8.167, 4.934], [3.727, 5.92, 1.096], [10.238, 4.133, 3.733], [6.949, 8.838, 1.519], [6.71, 9.736, 8.625], [1.939, 0.441, 0.231], [1.279, 9.99, 6.137], [3.403, 7.774, 8.135], [7.175, 10.124, 5.224], [3.507, 0.53, 8.122], [3.261, 3.174, 9.89], [8.988, 2.892, 9.711], [6.164, 4.274, 9.942], [9.311, 1.459, 5.935], [9.708, 0.246, 0.376], [4.455, 0.045, 3.367]], "N": [[2.124, 1.501, 9.352], [8.854, 8.664, 4.917], [0.136, 8.367, 2.298], [2.3, 4.868, 10.861], [10.524, 5.624, 5.316], [3.11, 10.229, 1.763], [10.754, 3.829, 10.26], [0.409, 9.98, 10.518], [6.123, 9.175, 3.553], [5.892, 1.243, 2.211], [10.111, 1.179, 9.364], [10.721, 2.806, 5.322], [10.631, 6.826, 10.644], [8.604, 0.529, 4.267], [0.776, 10.74, 4.133], [10.795, 0.378, 6.943], [4.391, 6.569, 6.628], [8.473, 5.994, 3.061], [8.33, 8.279, 8.238], [5.964, 9.912, 0.078], [3.377, 9.723, 4.628], [6.132, 8.745, 6.353], [7.144, 2.971, 8.654], [5.927, 3.738, 3.375], [5.429, 4.759, 0.946], [5.089, 2.426, 10.676], [7.788, 2.888, 5.76], [8.682, 9.958, 1.767], [7.804, 6.15, 6.136], [9.842, 5.844, 8.086]], "O": [[4.168, 2.553, 7.924], [2.625, 7.659, 1.596], [8.284, 1.795, 0.415], [9.774, 3.06, 7.755], [1.846, 3.851, 8.156], [1.923, 6.376, 7.519], [4.373, 4.892, 9.085], [8.607, 3.256, 2.838], [5.611, 6.543, 3.953], [8.077, 7.34, 0.653], [5.883, 0.871, 5.065], [0.917, 3.073, 3.056], [2.283, 1.073, 6.459], [2.887, 9.521, 7.387], [3.439, 1.796, 3.564], [2.725, 2.383, 0.896], [2.947, 7.049, 4.169], [6.897, 5.966, 9.041], [5.178, 3.909, 6.105], [0.092, 8.814, 7.548], [3.411, 4.663, 2.637], [5.256, 8.219, 8.845], [0.035, 5.184, 2.088], [2.766, 7.682, 10.041], [2.651, 4.516, 5.377], [8.053, 10.871, 7.12], [5.554, 0.392, 7.999], [0.31, 1.406, 1.073], [8.023, 4.479, 0.043], [5.193, 7.511, 1.101], [8.177, 10.463, 9.817], [0.871, 8.18, 5.204], [3.42, 10.347, 9.865]], "Zr": [[0.705, 5.339, 9.305], [1.508, 1.758, 4.492], [0.968, 3.594, 1.041], [4.544, 4.9, 4.362], [9.738, 7.517, 6.598], [7.277, 4.697, 1.986], [8.697, 6.775, 9.589]]}}, "structure_relaxed_by_dft": {"cubic_cell_side_angstrom": 10.919, "positions_angstrom": {"Hf": [[6.479, 0.986, 0.242], [9.74, 10.297, 8.427], [9.835, 6.853, 1.762], [7.559, 7.105, 4.424], [6.323, 6.945, 7.391], [1.044, 8.223, 0.268], [1.571, 6.256, 5.487], [0.62, 2.036, 8.077], [4.562, 2.893, 1.863], [2.037, 8.819, 3.258], [9.836, 9.876, 3.514], [7.181, 2.094, 3.792], [4.083, 9.008, 0.301], [3.613, 4.497, 7.211], [6.185, 2.281, 7.008], [9.145, 4.541, 6.558], [4.664, 8.18, 4.946], [3.721, 5.931, 1.097], [10.209, 4.146, 3.73], [6.925, 8.834, 1.53], [6.689, 9.727, 8.666], [1.947, 0.451, 0.237], [1.274, 10.013, 6.139], [3.378, 7.763, 8.145], [7.179, 10.14, 5.252], [3.514, 0.508, 8.096], [3.261, 3.161, 9.874], [8.993, 2.91, 9.696], [6.161, 4.282, 9.933], [9.348, 1.472, 5.943], [9.711, 0.265, 0.405], [4.482, 0.039, 3.356]], "N": [[2.153, 1.477, 9.352], [8.858, 8.664, 4.922], [0.152, 8.383, 2.3], [2.303, 4.862, 10.866], [10.526, 5.634, 5.35], [3.112, 10.236, 1.749], [10.803, 3.805, 10.223], [0.398, 9.997, 10.546], [6.085, 9.223, 3.57], [5.911, 1.238, 2.188], [10.119, 1.182, 9.39], [10.751, 2.819, 5.3], [10.622, 6.836, 10.677], [8.607, 0.528, 4.277], [0.77, 10.761, 4.153], [10.817, 0.395, 6.984], [4.394, 6.555, 6.639], [8.53, 5.947, 3.128], [8.315, 8.301, 8.275], [5.968, 9.889, 0.054], [3.379, 9.737, 4.612], [6.136, 8.742, 6.363], [7.151, 2.991, 8.63], [5.944, 3.747, 3.341], [5.412, 4.765, 0.922], [5.101, 2.422, 10.675], [7.811, 2.906, 5.746], [8.672, 9.943, 1.774], [7.806, 6.166, 6.171], [9.829, 5.845, 8.126]], "O": [[4.178, 2.531, 7.918], [2.629, 7.671, 1.594], [8.301, 1.817, 0.404], [9.777, 3.044, 7.736], [1.868, 3.848, 8.162], [1.89, 6.39, 7.505], [4.373, 4.884, 9.064], [8.603, 3.259, 2.808], [5.639, 6.555, 3.965], [8.045, 7.274, 0.735], [5.899, 0.887, 5.064], [0.905, 3.094, 3.056], [2.295, 1.061, 6.457], [2.891, 9.5, 7.364], [3.468, 1.815, 3.534], [2.726, 2.382, 0.877], [2.956, 7.055, 4.166], [6.875, 5.997, 9.085], [5.184, 3.875, 6.072], [0.067, 8.844, 7.558], [3.417, 4.665, 2.629], [5.224, 8.22, 8.858], [0.02, 5.188, 2.087], [2.741, 7.64, 10.045], [2.661, 4.522, 5.371], [8.059, 10.897, 7.106], [5.562, 0.377, 8.003], [0.315, 1.408, 1.092], [8.031, 4.479, 0.03], [5.203, 7.526, 1.116], [8.132, 10.548, 9.831], [0.875, 8.188, 5.219], [3.412, 10.317, 9.849]], "Zr": [[0.735, 5.367, 9.319], [1.531, 1.793, 4.483], [0.969, 3.591, 1.055], [4.559, 4.896, 4.34], [9.763, 7.528, 6.615], [7.278, 4.737, 1.973], [8.686, 6.773, 9.631]]}}, "run_times": ["melt and quench on the learned potential PET-MAD-S 1.6 (with VASP's single points, to correct its pressure), 6 runs (99 to 102 atoms): 3,273 to 5,689 s each on 4 vCPUs (Intel Xeon).", "r²SCAN+rVV10 relaxation in VASP, 6 runs (99 to 102 atoms): 410 to 869 s each on 16 vCPUs (AMD EPYC, Intel Xeon).", "r²SCAN response to a field in VASP, 4 runs (99 to 102 atoms): 1,796 to 2,639 s each on 16 vCPUs (AMD EPYC).", "r²SCAN+rVV10 force constants in VASP, 4 runs (99 to 102 atoms): 928 to 1,230 s each on 16 vCPUs (AMD EPYC).", "r²SCAN+rVV10 elastic constants in VASP, 6 runs (99 to 102 atoms): 1,084 to 1,885 s each on 16 vCPUs (AMD EPYC).", "HSE06 levels in VASP, 4 runs (99 to 102 atoms): 224 to 376 s each on 16 vCPUs (AMD EPYC, Intel Xeon).", "r²SCAN optical spectrum in VASP, 4 runs (99 to 102 atoms): 670 to 1,229 s each on 16 vCPUs (AMD EPYC)."]}